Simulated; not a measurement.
{"formula": "Er3Al5O12", "space_group": "Ia-3d", "property": "sound speeds, the Debye temperature, and rough estimates of the thermal conductivity", "method": {"name": "Christoffel's equation for sound, starting from the crystal as relaxed in optB86b-vdW", "program": "VASP 6.6.1", "run_in": "optB86b-vdW", "by_quantity": ["Debye temperature, longitudinal speed of sound, transverse speed of sound: optB86b-vdW, from the elastic constants"], "in_general": "The elastic constants, from strained cells in the ground state's own method, give the speeds and the Debye temperature. Cahill's model gives the conductivity of a glass, and Slack's formula a rough one for the crystal, with no scattering calculated and the anharmonicity guessed from Poisson's ratio. In our test on 51 measured crystals, with r²SCAN's elastic constants, Slack's was typically off by a factor of 2.6, either way. The ground state's own program gives the stresses. Our own scripts fit the elastic constants to them, and apply the published formulas.", "caveats": ["Our PAW files hold the 4f electrons of Er in the core, as those of a trivalent ion, so its 4f moments and levels are left out unless a method treats that shell by name."]}, "structure": {"cell": {"a": 11.981}, "sites": [["Er", "24c", 0.125, 0, 0.25], ["Al", "16a", 0, 0, 0], ["Al", "24d", 0.375, 0, 0.25], ["O", "96h", 0.03, 0.0524, 0.6492]], "relaxed_in": "optB86b-vdW", "starting_structure": "a measured one from the Crystallography Open Database"}, "values": {"longitudinal_sound_speed_of_a_polycrystal_in_km/s": 7.19, "shear_sound_speed_of_a_polycrystal_in_km/s": 4.13, "Debye_mean_of_the_sound_speeds_in_km/s": 4.59, "highest_sound_speed_in_any_direction_in_km/s": 7.21, "lowest_sound_speed_in_any_direction_in_km/s": 4.09, "acoustic_impedance_of_a_polycrystal_in_MRayl": 46.0, "Debye_temperature_from_the_elastic_constants_in_K": 619, "least_lattice_thermal_conductivity_at_300_K_by_Cahill's_model_in_W/(m_K)": 1.38, "lattice_thermal_conductivity_at_300_K_by_Slack's_formula_in_W/(m_K)": 5.4}, "notes_on_the_results": {"notes": ["Sound, from the elastic constants by VASP's optB86b-vdW: in a polycrystal 7.19 km/s lengthwise and 4.13 in shear, from a bulk modulus of 185 GPa, a shear modulus of 109 GPa and a density of 6.40 g/cm³. Its acoustic impedance is 46.0 MRayl.", "The three waves' speeds in km/s are 7.15, 4.16 and 4.16 along a. Over all directions they range from 4.09 to 7.21.", "Debye temperature: 619 K, from a mean speed of 4.59 km/s, which is over the single crystal's directions and weights the slowest waves most.", "Cahill's model gives 1.38 W/(m K) at 300 K for the conductivity that its lattice would have as a glass, which is roughly the least that it could have.", "Slack's formula gives 5.4 W/(m K) at 300 K, for 80 atoms in the primitive cell and a Grüneisen parameter of 1.51, which is only guessed from Poisson's ratio, 0.25. No scattering of phonons was calculated."]}, "run_times": {"this_calculation": ["The learned potential PET-OMat, finite-difference Hessian to precondition DFT's relaxation, 2 runs (80 atoms): 22 to 23 s each on 4 vCPUs (AMD EPYC).", "VASP, optB86b-vdW relaxation in a fixed cell for the elastic constants, 2 runs (80 atoms, 3×3×3 k-mesh, 3 steps): 21 to 30 min each on 32 vCPUs (AMD EPYC).", "Together these used 28 vCPU-hours."]}}